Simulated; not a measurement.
{"formula": "AgTeO2(NO3)", "space_group": "Pbcn", "property": "quasiparticle band gap", "method": {"name": "G₀W₀ from r²SCAN with the DFT code's correction for the incomplete basis, without phonons or spin–orbit coupling, but for the values that name the coupling", "program": "The DFT code, with the basis correction from", "known_error": "In our tests on 29 compounds of Ag, G₀W₀ from r²SCAN with the basis correction and the self-energy's diagonal alone missed 16 measured band gaps by 0.2 eV on average (by 7% in the median) and by 0.4 at worst, and was too wide in 4 and too narrow in 12. It lay from 0.27 eV below to 0.70 eV above the 13 measured optical gaps, which excitons can lower, and differed from them by 9% in the median. Spin–orbit coupling was included in those tests."}, "notes": ["For the gap with spin–orbit coupling, each band edge is moved as the coupling moves it in r²SCAN.", "Excitons absorb light below this gap: by some tens of meV in a covalent semiconductor, by up to several tenths of an eV in an oxide, and by 1 to 4 eV where molecular ions or separate groups, such as NO₂⁻ or VO₄³⁻, hold them.", "Coordinates of k are in the reciprocal axes of the conventional cell."], "values": {"band_gap_eV": 4.47, "gap_type": "direct, or nearly so", "valence_top_at": "zone-boundary point k = (0.5, 0.5, 0)", "conduction_bottom_at": "zone-boundary point k = (0.5, 0.5, 0)", "least_direct_gap_eV": 4.47, "numerical_error_eV": 0.27, "quasiparticle_weight_at_valence_top": 0.75, "quasiparticle_weight_at_conduction_bottom": null, "gap_between_the_same_states_in_r²SCAN_eV": null, "gap_between_the_same_states_with_bare_exchange_eV": null, "band_gap_with_spin_orbit_eV": 4.39, "least_direct_gap_with_spin_orbit_eV": 4.39}, "structure": {"cell": {"a": 5.561, "b": 14.187, "c": 5.316}, "sites": [["Ag", "4c", 0, 0.1168, 0.25], ["N", "4c", 0, 0.7567, 0.25], ["Te", "4c", 0, 0.4381, 0.25], ["O", "4c", 0, 0.846, 0.25], ["O", "8d", 0.144, 0.2864, 0.6113], ["O", "8d", 0.2056, 0.4772, 0.9369]], "relaxed_in": "r²SCAN", "starting_structure": "a measured one from the Crystallography Open Database"}, "ground_state": {"method": "r²SCAN", "program": "dft", "energy_above_hull_meV_per_atom": 15, "band_gap_eV": 2.46, "band_gap_with_spin_orbit_eV": 2.38, "magnetic_order": "none"}, "notes_on_the_results": {"notes": ["Other k-points, in another valley or along a flat band, lie so near an edge in energy that whether the gap is direct is too close to tell. Taken at face value, the valence band is 0.03 eV lower at a point near k = (0.37, 0, 0.12) than at the zone-boundary point k = (0.5, 0.5, 0), and the conduction band is 0.07 eV higher at a point near k = (0.39, 0, 0.04) than at the zone-boundary point k = (0.5, 0.5, 0).", "On 18 k-points, with the screening and the empty bands cut off at 100 eV, G₀W₀'s gap is an unconverged 3.87 eV at the final edges' k-points. Extrapolating the mesh, from 9 and 18 points, changes that by −0.01 eV. The DFT code's own correction for the incomplete basis, taken from two further runs on that finer mesh, one without it and one with it and with the program's own choice of bands and screening cutoff, changes it by +0.61 eV. An edge lies between the mesh's points, where the correction is interpolated. The numerical error is about ±0.27 eV, mostly from the basis. The basis's share of that error isn't measured for this crystal, but is taken as 40% of the correction, and at least 0.25 eV.", "The correction brings another state to the conduction bottom, which lies between the mesh's points, so its weight Z and the gaps between the same states aren't given.", "The compact d levels of Ag converge very slowly with the basis in GW, so where they form a band edge, the gap rests on the DFT code's correction for that basis, and may be off by a few tenths of an eV.", "As is usual, this G₀W₀ takes only the self-energy's diagonal, and linearises the quasiparticle equation. The weights Z are from the runs without the basis correction.", "The DFT code gives the quasiparticle levels and their correction for the basis, and our own scripts extrapolate them in k-points and interpolate them onto a denser mesh of k-points."]}, "run_times": {"this_property": ["G₀W₀@r²SCAN quasiparticle energies with their ground state, 2 runs (32 atoms, 1,092 bands, 100 eV screening cutoff): 23 s (9 k-points) and 59 s (18 k-points) on 16 vCPUs (AMD EPYC).", "r²SCAN single point with band energies, 2 runs (32 atoms, 24 k-points): 16 s (bands at 3 k-points) and 23 s (bands at 6 k-points) on 4 vCPUs (AMD EPYC).", "G₀W₀@r²SCAN quasiparticle energies without the basis correction, with their ground state (32 atoms, 18 k-points, 1,092 bands, 100 eV screening cutoff): 6.6 min on 4 vCPUs (Intel Xeon).", "G₀W₀@r²SCAN quasiparticle energies with the basis correction, with their ground state (32 atoms, 18 k-points, 703 bands, 100 eV screening cutoff): 5.2 min on 4 vCPUs (Intel Xeon).", "r²SCAN+SOC single point with band energies (32 atoms, 24 k-points, with a search for the band edges over many further k-points): 34 s on 16 vCPUs (AMD EPYC).", "Together these used 81 vCPU-minutes."]}}